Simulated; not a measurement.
{"formula": "Sr2Cr2O7", "space_group": "P-1", "property": "band gap", "method": {"name": "HSE06, without phonons or spin–orbit coupling", "program": "dft", "known_error": "In our tests on 44 magnetic insulators of 3d metals, HSE06 missed the measured gap, mostly an edge of absorption, by 0.7 eV on average, and was usually too wide."}, "notes": ["The least direct gap is taken within one spin.", "HSE06 can hold up moments and open a false gap in a compound that is really a metal, as many with one d electron or a mixed valence are.", "Coordinates of k are in the reciprocal axes of the conventional cell.", "The remaining notes are on the crystal's structure and ground state.", "r²SCAN+U can choose the wrong magnetic order, or give one to a crystal that really has none."], "caution": "The crystal's structure or ground state is in some doubt; see the notes after the results.", "structure": {"cell": {"a": 7.035, "b": 7.061, "c": 12.889, "alpha": 81.27, "beta": 86.05, "gamma": 89.52}, "sites": [["Sr", "2i", 0.0764, 0.3531, 0.1581], ["Sr", "2i", 0.2256, 0.7539, 0.342], ["Sr", "2i", 0.3408, 0.2731, 0.858], ["Sr", "2i", 0.3625, 0.8818, 0.6376], ["Cr", "2i", 0.1497, 0.8209, 0.0828], ["Cr", "2i", 0.17, 0.2057, 0.4093], ["Cr", "2i", 0.233, 0.402, 0.6079], ["Cr", "2i", 0.4393, 0.7903, 0.8892], ["O", "2i", 0.0124, 0.3195, 0.9561], ["O", "2i", -0.0003, 0.8745, 0.656], ["O", "2i", 0.0636, 0.9781, 0.1547], ["O", "2i", 0.0783, 0.4195, 0.7137], ["O", "2i", 0.0861, 0.2851, 0.5298], ["O", "2i", 0.297, 0.6562, 0.829], ["O", "2i", 0.2979, 0.9275, 0.9713], ["O", "2i", 0.2963, 0.6116, 0.5409], ["O", "2i", 0.305, 0.3712, 0.3377], ["O", "2i", 0.2976, 0.6724, 0.1571], ["O", "2i", 0.3133, 0.015, 0.4474], ["O", "2i", 0.3836, 0.3155, 0.0475], ["O", "2i", 0.4048, 0.2545, 0.6544], ["O", "2i", 0.5221, 0.9681, 0.7945]], "relaxed_in": "r²SCAN+U (U = 1 eV on Cr)", "starting_structure": "a calculated one from the Materials Project"}, "values": {"band_gap_eV": 2.22, "gap_type": "indirect", "valence_top_at": "zone-boundary point k = (0.5, 0.5, 0.5)", "conduction_bottom_at": "zone-boundary point k = (0, 0.5, 0)", "least_direct_gap_eV": 2.3, "least_direct_gap_at": "zone-boundary point k = (0.5, 0, 0)", "sizes_of_the_largest_moments_within_atomic_spheres_μB": {"Cr": 0.77}}, "ground_state": {"method": "r²SCAN+U", "program": "dft", "energy_above_hull_meV_per_atom": 70, "band_gap_eV": 0.55, "magnetic_order": "ferromagnetic", "kind_of_order_is_decided_in_this_method": false}, "notes_on_the_results": {"notes": ["Both edges belong to the majority spin.", "The remaining notes are on the crystal's structure and ground state.", "The magnetic order is undecided, since the lowest states are too close to rank with confidence.", "The gap depends on the order: in r²SCAN+U and on the same k-points, another state, with opposed spins and no net moment, has a gap that is 0.10 eV wider."]}, "run_times": {"this_property": ["HSE06 single point with band energies (44 atoms, 12 k-points, bands at 10 k-points, spin-polarised): 2.4 min on 32 vCPUs (Intel Xeon)."]}}